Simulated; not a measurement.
{"formula": "Na2ZnAsH", "space_group": "P2_1/m", "property": "relaxed structure and formation energy", "method": {"name": "r²SCAN", "program": "dft", "known_error": "On compounds other than oxides and halides in our tests, it missed measured formation enthalpies by 0.06 eV per atom and volumes by 1.6% on average. Its competing phases and elements may have used any of our builds. Put on one zero, their energies agreed within 0.13 meV per atom in nine of ten, but about one magnetic run in fifty ended in another state."}, "notes": ["A learned potential took the relaxation's first steps, and DFT finished it. No distortion of lower symmetry was looked for, except any that an order of spins or orbitals brings, so the crystal may be unstable against one.", "The hull is built from a list of measured and predicted phases of these elements, in the same method. Most of those were relaxed by a learned potential and then loosely by DFT, which in a few left the potential's cell as it was.", "The formation energy leaves out zero-point energy, which matters with so much hydrogen.", "A label such as Na1 counts that element's sites, in the structure's order.", "The formation energy is relative to bcc Na, hcp Zn, black As (not its usual form) and H₂ molecules.", "Our list of phases has no other structure of this formula, so none was compared.", "The gap in r²SCAN is typically 20 to 30% too narrow, by our tests."], "values": {"formation_energy_eV_per_atom": -0.44, "energy_above_hull_meV_per_atom": 0, "cohesive_energy_eV_per_atom": 2.21, "band_gap_eV": 1.65, "gap_is_direct": false, "least_direct_gap_eV": 1.71, "density_g_per_cm3": 3.44, "volume_Å3_per_atom": 18.07, "magnetic_order": "none", "dimensions_of_bonding": 3, "is_polar": false, "nearest_neighbours_Å": {"Zn–H": 1.71, "Zn–As": 2.49, "Na–H": 2.5}, "neighbours": {"Na1": "2 H at 2.61 Å (104° apart), 3 Zn (2 at 2.92 and 1 at 3.05 Å) and 3 As (1 at 2.93 and 2 at 3.06 Å) [1 more As at 3.45 Å]", "Na2": "3 H (1 at 2.50 and 2 at 2.80 Å) and 3 As (1 at 2.99 and 2 at 3.06 Å)", "Zn": "1 H at 1.71 Å and 3 As (2 at 2.49 and 1 at 2.71 Å) [ZnHAs₃ tetrahedron, angles 104 to 115°]", "As": "3 Zn (2 at 2.49 and 1 at 2.71 Å) and 6 Na (1 at 2.93, 1 at 2.99 and 4 at 3.06 Å)", "H": "1 Zn at 1.71 Å and 5 Na (1 at 2.50, 2 at 2.61 and 2 at 2.80 Å)"}, "shortest_distances_of_other_pairs_Å": {"Zn–Zn": 3.18, "Na–Na": 3.34}, "lowest_mixture_of_other_formulas": [{"formula": "NaZnAs", "space_group": "P4/nmm", "share_of_atoms": 0.6, "formation_energy_eV_per_atom": -0.541, "structure_is_from": "the Materials Project"}, {"formula": "NaH", "space_group": "Fm-3m", "share_of_atoms": 0.4, "formation_energy_eV_per_atom": -0.288, "structure_is_from": "the Materials Project"}], "energy_above_that_mixture_meV_per_atom": 0}, "structure": {"cell": {"a": 6.328, "b": 4.128, "c": 7.265, "beta": 107.87}, "sites": [["Na", "2e", 0.1181, 0.25, 0.3796], ["Na", "2e", 0.2593, 0.25, 0.9527], ["Zn", "2e", 0.5801, 0.25, 0.6736], ["As", "2e", 0.638, 0.25, 0.3198], ["H", "2e", 0.8445, 0.25, 0.829]], "relaxed_in": "r²SCAN", "before_relaxation": {"source": "a calculated one from the Alexandria database", "space_group": "P2_1/m", "cell": {"a": 6.383, "b": 4.175, "c": 7.334, "beta": 108.16}, "sites": [["Na", "2e", 0.1169, 0.25, 0.3793], ["Na", "2e", 0.2589, 0.25, 0.9522], ["Zn", "2e", 0.5818, 0.25, 0.6757], ["As", "2e", 0.6383, 0.25, 0.3199], ["H", "2e", 0.8478, 0.25, 0.8316]]}}, "notes_on_the_results": {"notes": ["Through its 3 As and 2 H, Na1 shares edges with 8 Na and 3 Zn, and corners with 7 Na (Na–As/H–Na 130 to 171°) and 5 Zn. Through its 3 As and 3 H, Na2 shares edges with 10 Na and 3 Zn, and corners with 7 Na (Na–As/H–Na 130 to 171°) and 6 Zn. Through its 3 As and 1 H, Zn shares edges with 6 Na and 2 Zn, and corners with 11 Na and 2 Zn (Zn–As–Zn 112°).", "No moments survive from a start with parallel spins.", "The band gap is indirect, from Γ to a point near k = (0.41, 0, 0.18). The least direct gap lies at a point near k = (0.44, 0, 0.07). Here k is in the reciprocal axes of the conventional cell."]}, "run_times": {"relaxation_and_ground_state": ["The learned potential PET-MAD, first guess at the structure, which DFT may not use (10 atoms): 10 s on 4 vCPUs (AMD EPYC).", "r²SCAN single point, 2 runs (10 atoms): 19 s (48 k-points, spin-polarised) and 21 s (210 k-points) on 4 vCPUs (Intel Xeon).", "r²SCAN relaxation (10 atoms, 48 k-points, 5 steps): 14 s on 4 vCPUs (Intel Xeon).", "r²SCAN single point with band energies (10 atoms, 54 k-points, bands at 121 k-points): 9 s on 16 vCPUs (Intel Xeon).", "r²SCAN single point with band energies, 2 runs (10 atoms, 54 k-points): 12 s (bands at 45 k-points) and 15 s (bands at 29 k-points) on 4 vCPUs (Intel Xeon).", "Together these used 8.5 vCPU-minutes."]}}